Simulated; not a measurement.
{"material": "A monolayer of SnSiSSe (Si and S above, Sn and Se below), of SnS's type", "series": ["Monolayers of SnS's type, with X and S above, Sn and Se below: the element X changes", "Monolayers of SnS's type, with Si and S above, X and Se below: the element X changes", "Monolayers of SnS's type, with Si and X above, Sn and Se below: the element X changes", "Monolayers of SnS's type, with Si and S above, Sn and X below: the element X changes"], "method": "Plane-wave PAW DFT in VASP, with static nuclei and a dipole correction, for a free-standing layer. It's relaxed in r²SCAN+rVV10 at 500 eV and 10×10 k-points, and everything is relaxed again in each of r²SCAN, PBEsol and LDA. The polar form's lattice is relaxed. HSE06 gives single points on the r²SCAN+rVV10 structures, at 350 eV and 8×8 k-points. Levels are generalised Kohn–Sham ones, on the mesh and the lines of symmetry, or for HSE06 on its mesh and at the main method's edges and valleys. Spin–orbit coupling is left out unless it's named, and starts with spin were tried in r²SCAN+rVV10. The layer's type of structure is assumed, and it may never have been made in that form. The polar form is tested by shaking it and relaxing it again without symmetry, in one cell. A reversal is the same in every cell, on the polar form's lattice. Its path is a climbing-image elastic band without symmetry, by way of the lowest of several forms that lie midway between the polarities. Any other of those that lies under that band's top gets a band too, and the lowest top, to within 1%, is the barrier. It's tested for a lower way beside it, by its curvatures or, if it's a midway form, by a shake. HSE06's barrier is only the highest of its energies at the summits and wells of r²SCAN+rVV10's path, and not its own saddle's. Real layers switch by nuclei and moving walls, so the barrier gives no coercive field or Curie temperature. The FFT grids are set by hand, so that compared runs share them, and VASP warns wherever one is under its accurate size.", "definitions": "The layer has two puckered planes, in a rectangular cell of 4 atoms. Its polar shift is the metals' along x (armchair), against the chalcogens that they face across the layer. The polarisation is the dipole per area, from Berry phases on the straight way from no shift, and the effective charge is a metal's share of that dipole over the shift. The potential's step is the electrostatic potential in the vacuum above less that below, and so is positive where the dipole points up. An electron's vacuum level is that much higher below than above. The barrier is the top of the path over the polar form, with that form's lattice held. A free lattice could instead turn its polar axis by way of the form with the shift along the diagonal, which lies far lower.", "known_errors": ["Against measurements, r²SCAN+rVV10's mean absolute error, as a share of their mean, is 0.4% for lattice constants (16 values; 8% in changes between like cases, with 15 of 16 the right way; mark met); 21% for polar displacements in the types of NbOI₂ and CuInP₂S₆ (8 values, mostly too low; 33% in changes between like cases, with 5 of 5 the right way; mark missed); 5% for the metals' pairing in NbOI₂'s type (3 values, mostly too high; 16% in changes between like cases, with 3 of 3 the right way; mark met); and it's right on whether one cell is polar, antipolar or centred for 17 of 17 compounds (mark met). The marks are our own, and were set beforehand. Nearly all those measurements are of bulk crystals, and some at room temperature. They don't include the lattices of SnS, SnSe, GeS or GeSe, on which the methods differ far more.", "Polarisations and barriers weren't checked against measurements. In an early sample of these monolayers, r²SCAN+rVV10's barriers differ from the RPA's by 4.6% (4 cases, mostly above, and 8% at worst). A barrier depends steeply on the lattice. Repeats with other shakes and four times the search found no lower form, and moved the relaxed barriers by up to 0.2 meV a cell in SnS, GeSe and In₂Se₃, and 2.5 meV (0.9%) in CuInP₂S₆.", "In an early sample, Quantum ESPRESSO differs from VASP by 0.1% (2 cases, mostly below, and 0.8% at worst) in the polarisation, and 3.0% (2 cases, and 47% at worst) in the barrier. Each such percentage is the sum of the differences' sizes over the sum of the values'. A later case can differ by more than the sample's worst.", "Band edges and gaps weren't checked against measurements. These methods' gaps, HSE06's included, are usually under a free layer's quasiparticle gap."], "doubts": ["Some of these results are doubtful; see the notes after them."], "verdict": {"r²SCAN+rVV10": "The polar form is a local minimum.", "r²SCAN": "The polar form is a local minimum.", "PBEsol": "The polar form is a local minimum.", "LDA": "The polar form is a local minimum.", "methods_agree_on_whether_it_has_a_stable_polar_form": "yes", "lower_forms": "Another form, listed below or met on the path of reversal, lies under it by at least 260 meV a cell in r²SCAN+rVV10, 228 meV a cell in r²SCAN, 411 meV a cell in PBEsol and 377 meV a cell in LDA."}, "form_relaxed_from_a_polar_start": {"r²SCAN+rVV10": {"lattice_A": [4.904, 3.639], "thickness_A": 2.77, "polar_shift_A": 0.745}, "r²SCAN": {"lattice_A": [5.013, 3.64], "thickness_A": 2.76, "polar_shift_A": 0.802}, "PBEsol": {"lattice_A": [4.659, 3.675], "thickness_A": 2.71, "polar_shift_A": 0.587}, "LDA": {"lattice_A": [4.527, 3.673], "thickness_A": 2.74, "polar_shift_A": 0.536}, "r²SCAN+rVV10_bonds_A": ["Sn: 1 S at 2.60, 2 Se at 2.69, 2 Se at 3.51", "Si: 2 S at 2.36, 1 Se at 2.45"], "polarisation_pC_per_m": {"r²SCAN+rVV10": 530.0, "r²SCAN": 540.0, "PBEsol": 477.0, "LDA": 459.0, "HSE06": 529.0}, "effective_charge_e": {"r²SCAN+rVV10": 4.0, "r²SCAN": 3.8, "PBEsol": 4.3, "LDA": 4.5, "HSE06": 4.0}, "potential's_step_V": {"r²SCAN+rVV10": -1.001, "r²SCAN": -0.995, "PBEsol": -0.96, "LDA": -0.929, "HSE06": -1.023}, "gap_eV": {"r²SCAN+rVV10": 0.926, "r²SCAN": 0.988, "PBEsol": 0.584, "PBEsol with spin–orbit coupling": 0.572, "LDA": 0.546, "HSE06": 1.254}, "valence_and_conduction_edges_against_the_vacuum_above_eV": {"r²SCAN+rVV10": [-5.68, -4.754], "r²SCAN": [-5.703, -4.715], "PBEsol": [-5.402, -4.818], "PBEsol with spin–orbit coupling": [-5.392, -4.82], "LDA": [-5.438, -4.892], "HSE06": [-5.91, -4.656]}, "their_places": {"r²SCAN+rVV10": ["Γ", "Y"], "PBEsol with spin–orbit coupling": ["Γ", "Y"], "HSE06": ["Γ", "Y"]}}, "other_forms'_energies_on_that_lattice_meV_per_cell": {"with no polar shift": {"r²SCAN+rVV10": 1104.74, "r²SCAN": 1250.43, "PBEsol": 645.6, "LDA": 532.84, "HSE06": 1131.37}, "with the shift turned along y": {"r²SCAN+rVV10": 942.48, "r²SCAN": 1053.1, "PBEsol": 542.73, "LDA": 459.54}, "with the cell's two metals shifted opposite ways": {"r²SCAN+rVV10": 217.87, "r²SCAN": 223.81, "PBEsol": "relaxes to the polar form", "LDA": "relaxes to the polar form"}, "relaxed from a start with the two planes slid opposite ways, and the metals close together between the chalcogens": {"r²SCAN+rVV10": -260.07, "r²SCAN": -228.25, "PBEsol": -411.3, "LDA": -377.36}}, "other_forms'_energies_on_their_own_lattices_meV_per_cell": {"with no polar shift": {"r²SCAN+rVV10": 454.72, "r²SCAN": 499.69, "PBEsol": 267.36, "LDA": 242.42}, "with the shift along the diagonal": {"r²SCAN+rVV10": 161.83, "r²SCAN": 182.47, "PBEsol": 74.89, "LDA": 67.97}}, "reversal_with_the_lattice_held": {"barrier_meV_per_cell": {"r²SCAN+rVV10": 911.43, "r²SCAN": 1001.85, "PBEsol": 543.18, "LDA": 459.53, "HSE06": 940.33}, "methods_agree_that_the_top_is_above_the_polar_form": "yes", "route": {"r²SCAN+rVV10": "Relaxed along its whole length. At its top the upper and lower metals' shifts are 0.00 and −0.30 Å along x, and their mean is 0.46 Å along y.", "r²SCAN": "Relaxed along its whole length. At its top the upper and lower metals' shifts are −0.03 and −0.33 Å along x, and their mean is 0.51 Å along y.", "PBEsol": "Relaxed along its whole length. At its top the shift is turned along y.", "LDA": "Relaxed along its whole length. At its top the shift is turned along y."}, "r²SCAN+rVV10_path": {"distance_over_all_atoms_A": [0.0, 0.29, 0.61, 0.91, 1.22, 1.58, 1.94, 2.35, 2.68, 3.03], "energy_meV_per_cell": [0.0, 159.7, 296.3, 256.8, 420.4, 635.0, 911.4, 498.3, 196.7, 0.0], "polar_shift_A": [0.75, 0.56, 0.34, 0.21, 0.22, 0.09, -0.15, -0.46, -0.6, -0.75], "bonds_at_the_top_A": ["Sn: 1 S at 2.49, 1 Se at 2.80, 1 Se at 2.81, 2 Se at 3.32", "Si: 1 Se at 2.36, 1 S at 2.59, 1 S at 2.63"], "largest_force_left_at_the_top_eV_per_A": 0.013}}, "other_forms_in_larger_cells": {"search": "The learned potential PET-MAD relaxed 96 shaken starts in cells of 1×1, 2×1, 1×2, 3×1 and 2×2, on the polar form's lattice. r²SCAN+rVV10 then roughly relaxed its lowest other forms, which can lead back to one that is listed above.", "r²SCAN+rVV10": [{"cell": "2×2", "energy_over_the_polar_form_meV_per_cell": -214.0, "space_group_within_0.1_A": "P1", "size_of_its_step_V": 1.01, "thickness_A": 3.43}, {"cell": "2×2", "energy_over_the_polar_form_meV_per_cell": -89.0, "space_group_within_0.1_A": "P1", "size_of_its_step_V": 0.7, "thickness_A": 3.29}]}, "r²SCAN+rVV10_structure_relaxed_from_a_polar_start": {"cell_A": [[4.9045, 0.0, 0.0], [0.0, 3.6389, 0.0], [0.0, 0.0, 17.0]], "fractional_positions": {"Si": "0.1401 0.0000 0.5816", "Sn": "0.6027 0.5000 0.4185", "S": "0.4421 0.5000 0.5644", "Se": "0.9969 0.0000 0.4433"}}, "notes_on_the_results": {"doubts": ["In r²SCAN, PBEsol and LDA the Berry phase can't be followed from no shift, as when the gap closes on the way. A polarisation is then given only if its last points are smooth, on the smallest branch that points the way in which it grows.", "In r²SCAN+rVV10, r²SCAN, PBEsol and LDA the gap closes with no polar shift or at the top, so those energies depend more on the k-mesh."]}, "run_times": ["r²SCAN+rVV10 relaxation in VASP, 2 runs (4 atoms): 793 to 826 s each on 8 vCPUs (AMD EPYC).", "r²SCAN+rVV10 relaxation in VASP, 10 runs (4 atoms): 120 to 1,273 s each on 16 vCPUs (AMD EPYC, Intel Xeon).", "r²SCAN+rVV10 single point and bands in VASP (4 atoms): 162 s on 32 vCPUs (Intel Xeon).", "r²SCAN+rVV10 elastic band in VASP, 2 runs (4 atoms): 1,840 to 2,082 s each on 32 vCPUs (AMD EPYC, Intel Xeon).", "r²SCAN+rVV10 Berry phases in VASP (4 atoms): 376 s on 32 vCPUs (AMD EPYC).", "r²SCAN relaxation in VASP, 10 runs (4 atoms): 255 to 1,535 s each on 16 vCPUs (AMD EPYC).", "r²SCAN single point and bands in VASP (4 atoms): 459 s on 32 vCPUs (AMD EPYC).", "r²SCAN relaxation in VASP (4 atoms): 553 s on 8 vCPUs (Intel Xeon).", "r²SCAN elastic band in VASP, 3 runs (4 atoms): 412 to 1,863 s each on 32 vCPUs (AMD EPYC).", "r²SCAN Berry phases in VASP (4 atoms): 382 s on 32 vCPUs (AMD EPYC).", "PBEsol relaxation in VASP, 9 runs (4 atoms): 45 to 979 s each on 8 vCPUs (AMD EPYC, Intel Xeon).", "PBEsol single point and bands in VASP (4 atoms): 126 s on 16 vCPUs (AMD EPYC).", "PBEsol single point and bands with spin–orbit coupling in VASP (4 atoms): 344 s on 32 vCPUs (AMD EPYC).", "PBEsol relaxation in VASP, 2 runs (4 atoms): 244 to 851 s each on 16 vCPUs (AMD EPYC, Intel Xeon).", "PBEsol elastic band in VASP (4 atoms): 1,096 s on 32 vCPUs (AMD EPYC).", "PBEsol Berry phases in VASP (4 atoms): 411 s on 16 vCPUs (AMD EPYC).", "LDA relaxation in VASP, 9 runs (4 atoms): 87 to 1,025 s each on 8 vCPUs (AMD EPYC, Intel Xeon).", "LDA single point and bands in VASP (4 atoms): 52 s on 16 vCPUs (AMD EPYC).", "LDA relaxation in VASP, 2 runs (4 atoms): 225 to 998 s each on 16 vCPUs (AMD EPYC).", "LDA elastic band in VASP (4 atoms): 1,139 s on 32 vCPUs (AMD EPYC).", "LDA Berry phases in VASP (4 atoms): 288 s on 16 vCPUs (AMD EPYC).", "HSE06 single point in VASP, 5 runs (4 atoms): 393 to 937 s each on 32 vCPUs (AMD EPYC, Intel Xeon).", "r²SCAN+rVV10 single points with spin in VASP, 2 runs (4 atoms): 309 to 429 s each on 16 vCPUs (AMD EPYC, Intel Xeon).", "HSE06 Berry phases in VASP (4 atoms): 709 s on 16 vCPUs (Intel Xeon).", "a search for other forms with the learned potential PET-MAD (16 atoms): 83 s on 16 vCPUs (AMD EPYC).", "r²SCAN+rVV10 relaxation in VASP, 2 runs (16 atoms): 404 to 447 s each on 32 vCPUs (AMD EPYC).", "r²SCAN+rVV10 single points in VASP (16 atoms): 182 s on 16 vCPUs (AMD EPYC)."]}